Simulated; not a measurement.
{"formula": "Pd12SiBi3", "space_group": "P4/mmm", "property": "plasma frequency and Fermi velocity", "method": {"name": "r²SCAN", "program": "The DFT code and BoltzTraP2 26.3.1", "known_error": "In our tests on 28 metals, its plasma frequencies missed the measured ones by 13% in the median and were mostly too high, most of all in the magnets Fe and FeSn, at 1.7 and 2.6 times the measured."}, "notes": ["BoltzTraP2 interpolated the bands from 1309 irreducible k-points. The sums over the Fermi surface are at 300 K, without spin–orbit coupling. The plasma frequency is Drude's, unscreened. All electrons are taken to have one mean free path λ, which isn't calculated. Correlations that make electrons heavier are left out."], "values": {"plasma_frequency_eV": 3.48, "rms_fermi_velocity_1e5_m_per_s": 3.18, "resistivity_times_mean_free_path_1e-16_ohm_m2": 15.2, "lowest_plasma_frequency_eV": 3.04, "highest_plasma_frequency_eV": 3.68, "resistivity_times_mean_free_path_along_best_axis_1e-16_ohm_m2": 13.6, "resistivity_times_mean_free_path_along_worst_axis_1e-16_ohm_m2": 20.0}, "structure": {"cell": {"a": 4.062, "c": 16.017}, "sites": [["Pd", "1a", 0, 0, 0], ["Pd", "1b", 0, 0, 0.5], ["Pd", "2g", 0, 0, 0.2399], ["Pd", "4i", 0, 0.5, 0.1076], ["Pd", "4i", 0, 0.5, 0.3706], ["Si", "1c", 0.5, 0.5, 0], ["Bi", "1d", 0.5, 0.5, 0.5], ["Bi", "2h", 0.5, 0.5, 0.2402]], "relaxed_in": "r²SCAN", "starting_structure": "a calculated one from the Alexandria database"}, "ground_state": {"method": "r²SCAN", "program": "dft", "energy_above_hull_meV_per_atom": 83, "magnetic_order": "none"}, "notes_on_the_results": {"notes": ["The plasma frequency is 3.68 eV in the ab plane and 3.04 along c, with a root mean square of 3.48. On their own k-mesh, these sums have 0.76 states per eV and atom at the Fermi level.", "The resistivity times λ is 13.6 × 10⁻¹⁶ Ω m² in the ab plane and 20.0 along c, with a harmonic mean of 15.2."]}, "run_times": {"this_property": ["r²SCAN single point with band energies, 10 runs (16 atoms, 196 k-points): from 14 s (bands at 40 k-points) to 85 s (bands at 90 k-points) on 16 vCPUs (Intel Xeon), summing to 9.3 min.", "BoltzTraP2, band interpolation and Boltzmann transport, 5 runs (16 atoms, 11 bands): from 4 s (207 irreducible k-points) to 14 s (1,309 irreducible k-points) on 4 vCPUs (AMD EPYC), summing to 36 s.", "Together these used 2.5 vCPU-hours."]}}